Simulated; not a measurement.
{"formula": "Cu2MnTi3S8", "space_group": "R-3m", "property": "band gap", "method": {"name": "HSE06, without phonons or spin–orbit coupling", "program": "dft", "known_error": "In our tests HSE06 left no gap in two magnets that are measured to have one of about 1 eV or more."}, "notes": ["The calculation keeps the crystal's symmetry, so it could miss a gap that needs orbitals or charges to order, or atoms to pair.", "The remaining notes are on the crystal's structure and ground state.", "Without a U, r²SCAN can turn an insulating sulfide or selenide with moments into a metal, as r²SCAN did GaV₄S₈ in our tests, though most such metals had no gap in HSE06 either.", "r²SCAN can give a metal moments that are too large, or that the real one lacks, and can choose the wrong order."], "values": {"band_gap_eV": 0.0}, "structure": {"cell": {"a": 7.029, "c": 17.559}, "sites": [["Cu", "6c", 0, 0, 0.3758], ["Mn", "3a", 0, 0, 0], ["Ti", "9d", 0.5, 0, 0.5], ["S", "6c", 0, 0, 0.2462], ["S", "18h", 0.1599, 0.8401, 0.087]], "relaxed_in": "r²SCAN", "starting_structure": "a calculated one from the Materials Project"}, "ground_state": {"method": "r²SCAN", "program": "dft", "energy_above_hull_meV_per_atom": 0, "band_gap_eV": 0.0, "magnetic_order": "ferromagnetic"}, "notes_on_the_results": {"notes": ["It isn't counted as a half-metal in HSE06: the minority spin has a gap of 0.21 eV, but the Fermi level lies at or beyond its upper edge."]}, "run_times": {"this_property": ["HSE06 single point with band energies, 2 runs (14 atoms, 4×4×4 k-mesh, bands at 6 k-points, spin-polarised): 78 to 92 s each on 16 vCPUs (AMD EPYC).", "PBEsol+U single point, 3 runs (14 atoms, 2×2×2 k-mesh, spin-polarised): 9 to 44 s each on 4 vCPUs (AMD EPYC), summing to 63 s.", "PBEsol+U search for the lowest filling of the orbitals (14 atoms, 2×2×2 k-mesh, spin-polarised, light settings): 3.0 min on 4 vCPUs (AMD EPYC).", "PBEsol+U single point, 3 runs (14 atoms, 2×2×2 k-mesh, spin-polarised): 7 to 44 s each on 4 vCPUs (AMD EPYC), summing to 62 s.", "Together these used 66 vCPU-minutes."]}}